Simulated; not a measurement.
{"formula": "TiCl3", "space_group": "C2/c", "property": "surface energy and band edges", "of": {"face": "(0 1 0)", "terminations": ["Cl (out of TiCl2), with TiCl (out of TiCl2) at 1.78 Å and 2 Cl at 1.93 Å beneath it as cut", "Cl (out of TiCl2), with TiCl (out of TiCl2) at 1.78 Å and 2 Cl at 1.93 Å beneath it as cut"]}, "method": {"name": "r²SCAN+U+rVV10 (U = 1.4 eV on Ti) on a slab", "program": "dft"}, "notes": ["The cut isn't flat, but goes round some atoms.", "The cut breaks 5.6 Ti–Cl (2.42 to 2.43 Å) bonds per nm², for the two new faces together.", "The slab's two sides end in the same planes, but their atoms may lie differently, so its energy and stress are their means, and any pair of numbers has one for each.", "In the slab, the orbitals that have a U started from the crystal's own filling. The free atoms were slightly shaken. The outer ions' other fillings weren't searched, and one may lie lower.", "The slab is bare and stoichiometric. A learned potential (PET-OMat) chose its cut and starting positions, from which r²SCAN+U+rVV10 relaxed it.", "The remaining notes are on the crystal's structure and ground state.", "In our tests on five chlorides and bromides, the gap in r²SCAN with a U was up to 1.5 eV too narrow.", "r²SCAN+U+rVV10 can choose the wrong magnetic order, or give one to a crystal that really has none.", "A U can give moments to a compound with one d electron that really has none, as it does the metal SrVO₃, and VO₂, whose ions really pair."], "caution": "Some of these results are doubtful; see the notes after them.", "structure": {"cell": {"a": 6.11, "b": 10.896, "c": 11.623, "beta": 90.52}, "sites": [["Ti", "4e", 0, 0.0054, 0.25], ["Ti", "4e", 0, 0.3287, 0.25], ["Cl", "8f", 0.1484, 0.1672, 0.1302], ["Cl", "8f", 0.1815, 0.156, 0.6311], ["Cl", "8f", 0.1811, 0.5099, 0.6313]], "relaxed_in": "r²SCAN+U+rVV10 (U = 1.4 eV on Ti)", "starting_structure": "a measured one from the Crystallography Open Database", "slab": {"atoms": 192, "thickness_A": 16.3, "surface_cell": {"a": 11.62, "b": 24.44, "gamma": 90.5}}}, "values": {"mean_surface_energy_J_per_m2": null, "ionisation_energy_eV": null, "electron_affinity_eV": null}, "ground_state": {"method": "r²SCAN+U+rVV10", "program": "dft", "energy_above_hull_meV_per_atom": 0, "magnetic_order": "antiferromagnetic"}, "notes_on_the_results": {"notes": ["The slab, or the cell that it's set against, may not have kept the crystal's state of spins and orbitals. So its figures are unreliable, and none is given as a value.", "The remaining notes are on the crystal's structure and ground state.", "In its magnetic order, a distortion shifts atoms by up to 0.01 Å, which is averaged out in the structure that is given."], "on_the_method": {"known_error": "None applies, since it gives no value."}}, "run_times": {"this_property": ["The learned potential PET-OMat, first guess at the structure, which DFT may not use (64 atoms): 11 s on 4 vCPUs (AMD EPYC).", "The learned potential PET-OMat, screening and relaxations of candidate slabs, 6 runs: from 7 s (at most 96 atoms) to 7.9 min (at most 200 atoms, 9 faces) on 16 vCPUs, summing to 18 min.", "r²SCAN+U+rVV10 relaxation in a fixed cell, 7 runs (spin-polarised, 5 steps): from 2.9 min (64 atoms, 10 k-points) to 18 min (128 atoms, 4 k-points, cell with vacuum) on 16 vCPUs (Intel Xeon), summing to 57 min.", "r²SCAN+U+rVV10 relaxation in a fixed cell, 3 runs (192 atoms, 2 k-points, spin-polarised, cell with vacuum): from 37 min (14 steps) to 48 min (23 steps) on 32 vCPUs (Intel Xeon), summing to 2.1 h.", "r²SCAN+U+rVV10 single point, 11 runs (spin-polarised): from 38 s (64 atoms, 4 k-points, cell with vacuum) to 12 min (192 atoms, 4 k-points, cell with vacuum) on 16 vCPUs, summing to 32 min.", "r²SCAN+U+rVV10 single point with band energies, 3 runs (spin-polarised): from 59 s (64 atoms, 6 k-points, bands at 1 k-point) to 17 min (128 atoms, 4 k-points, bands at 14 k-points, cell with vacuum) on 16 vCPUs (Intel Xeon), summing to 27 min.", "HSE06 single point with band energies (64 atoms, 4 k-points, bands at 1 k-point, spin-polarised): 3.5 min on 32 vCPUs (AMD EPYC).", "HSE06 single point, with its SCF unconverged, 4 runs (64 atoms, 2 k-points, spin-polarised, cell with vacuum): 9.0 to 17 min each on 32 vCPUs (Intel Xeon), summing to 50 min.", "r²SCAN+U+rVV10 relaxation in a fixed cell, out of memory (192 atoms, 8 k-points, spin-polarised, cell with vacuum): 2.2 min on 32 vCPUs (Intel Xeon).", "Together these used 131 vCPU-hours.", "These runs were for 5 cuts of its faces together."]}}